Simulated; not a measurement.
{"formula": "K2AmCl6", "space_group": "P2_1/c", "property": "band gap", "method": {"name": "HSE06, without phonons or spin–orbit coupling", "program": "our DFT code", "known_error": "We have no test on such magnets, and in our tests on four magnetic dioxides of actinides HSE06 missed the measured gap by 0.3 eV on average."}, "notes": ["The least direct gap is taken within one spin.", "With americium this gap may depend on the code: in our one test, of its diiodide, VASP's was 0.4 eV narrower than our DFT code's.", "Spin–orbit coupling, which is left out, splits a partly filled f shell, and may change this gap markedly.", "Coordinates of k are in the reciprocal axes of the conventional cell.", "The remaining notes are on the crystal's structure and ground state.", "Nearly all the compounds of Am from which the hull is built are copies of like elements' compounds, so a missing competing phase is likelier than usual.", "A partly filled 5f shell has several states in r²SCAN, and a calculation can end in one that is up to 0.1 eV per atom above the lowest, with another gap and another ranking of the magnetic orders. In our tests against measurement, r²SCAN bound trivalent americium too weakly, by about 0.8 eV for each Am atom, and tetravalent by 0.4. So it can make americium divalent where it really isn't.", "r²SCAN puts the filled 5f levels of americium too high and the empty ones too low, so the real gap may be much wider than r²SCAN's, as it was by 1.5 to 2 eV in our tests of three dioxides.", "r²SCAN+rVV10 can choose the wrong magnetic order, or give one to a crystal that really has none."], "caution": "The crystal's structure or ground state is in some doubt; see the notes after the results.", "values": {"band_gap_eV": 1.77, "gap_type": "indirect", "valence_top_at": "Γ", "conduction_bottom_at": "zone-boundary point k = (0.5, 0, 0)", "least_direct_gap_eV": 1.83, "least_direct_gap_at": "Γ", "band_gap_with_spin_orbit_eV": null}, "structure": {"cell": {"a": 6.797, "b": 8.009, "c": 11.671, "beta": 123.57}, "sites": [["K", "4e", 0.2787, 0.0902, 0.7398], ["Am", "2a", 0, 0, 0], ["Cl", "4e", 0.1668, 0.0257, 0.2575], ["Cl", "4e", 0.2141, 0.7105, 0.0467], ["Cl", "4e", 0.3577, 0.1725, 0.0424]], "relaxed_in": "r²SCAN+rVV10", "starting_structure": "a guess, made by putting other elements into another crystal's structure, with its cell estimated from like compounds, by learned potentials and a fit to DFT's volumes"}, "ground_state": {"method": "r²SCAN+rVV10", "program": "our DFT code", "energy_above_hull_meV_per_atom": 35, "band_gap_eV": 0.59, "band_gap_with_spin_orbit_eV": 0.62, "magnetic_order": "ferromagnetic", "kind_of_order_is_decided_in_this_method": false}, "notes_on_the_results": {"notes": ["Both edges belong to the majority spin.", "HSE06 with spin–orbit coupling isn't set up here for magnets. The change that the coupling makes in r²SCAN+rVV10 would leave a gap of 1.80 eV, but what it does to this partly filled shell there needn't hold in HSE06.", "The remaining notes are on the crystal's structure and ground state.", "The ground state's moments on americium are the spins alone, without the orbital moments that spin–orbit coupling brings. The real moments on americium, and their order, may be quite different, or they may vanish.", "The magnetic order is undecided, since the lowest states are too close to rank with confidence.", "The gap depends on the order: in r²SCAN+rVV10 and on the same k-points, another state, with opposed spins and no net moment, has a gap that is 0.10 eV wider."]}, "run_times": {"this_property": ["Our DFT code, HSE06 single point with band energies, 2 runs (18 atoms, 12 k-points, bands at 6 k-points, spin-polarised): 12 to 13 min each on 16 vCPUs (Intel Xeon).", "Our DFT code, PBEsol+U single point, 2 runs (18 atoms, 6 k-points, spin-polarised): 39 to 59 s each on 4 vCPUs (Intel Xeon).", "Our DFT code, PBEsol+U search for the lowest filling of the orbitals (18 atoms, 6 k-points, spin-polarised, light settings): 98 s on 4 vCPUs (Intel Xeon).", "Together these used 6.8 vCPU-hours."]}}